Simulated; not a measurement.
{"formula": "ErPt2Si2", "space_group": "P4/nmm", "property": "electric field gradients and quadrupole couplings", "method": {"name": "r²SCAN", "program": "our DFT code", "known_error": "These runs use's own PAW data, which differ from the ground state's."}, "notes": ["The gradients are for atoms at rest. Vzz is the tensor's principal value of largest size. A site's number counts its element's sites in the structure's order.", "Spin–orbit coupling is left out, which can move the gradients at and beside Pt. In our tests it moved some heavy elements' by next to nothing, and Bi's in Bi₂Se₃ by over half.", "In our tests on five metals of lanthanides with 4f in the core, each relaxed in both codes, our DFT code's and VASP's gradients at atoms other than the lanthanide and Pt differed by up to a quarter, and small ones and their asymmetries by more.", "The remaining notes are on the crystal's structure and ground state.", "Er is calculated as trivalent, with its 4f electrons held in the core, so their moment and levels are left out. Its PAW file is pslibrary's, regenerated with an added f projector that was set by agreement with VASP.", "The ground state's values with spin–orbit coupling are our DFT code's without it, plus the changes that VASP finds in r²SCAN, since our DFT code can't add it with our PAW files that hold 4f electrons in the core."], "caution": "Some of these results are doubtful; see the notes after them.", "structure": {"origin_choice": 2, "cell": {"a": 4.136, "c": 9.886}, "sites": [["Er", "2c", 0.25, 0.25, 0.2516], ["Pt", "2a", 0.75, 0.25, 0], ["Pt", "2c", 0.25, 0.25, 0.6258], ["Si", "2b", 0.75, 0.25, 0.5], ["Si", "2c", 0.25, 0.25, 0.865]], "relaxed_in": "r²SCAN", "starting_structure": "a calculated one from the Materials Project"}, "values": {"sites": {"Er": {"Vzz_1e21_V_per_m2": null}, "Pt1": {"Vzz_1e21_V_per_m2": -8.6, "asymmetry": 0.0, "Vzz_axis": "along c"}, "Pt2": {"Vzz_1e21_V_per_m2": 0.86, "asymmetry": 0.0, "Vzz_axis": "along c (towards a neighbouring Si)"}, "Si1": {"Vzz_1e21_V_per_m2": -2.15, "asymmetry": 0.0}, "Si2": {"Vzz_1e21_V_per_m2": -0.93, "asymmetry": 0.0}}}, "ground_state": {"method": "r²SCAN", "program": "our DFT code", "energy_above_hull_meV_per_atom": 0, "magnetic_order_without_4f_moments": "none"}, "notes_on_the_results": {"notes": ["In 10²¹ V/m², Vzz comes out as +6.33 (asymmetry 0.00) at Er. That isn't given as a value, since the 4f electrons are frozen as a round shell, which leaves out their own gradient.", "At Pt2, a coarser mesh of k-points changes the gradient by 8%.", "By Löwdin's projections in our DFT code, Pt1's d orbitals hold 8.98 electrons, and dxy + dx²−y² − (dxz + dyz)/2 − dz² is −0.01, with z along the axis of Vzz; Pt2's d orbitals hold 8.92 electrons, and dxy + dx²−y² − (dxz + dyz)/2 − dz² is −0.03, with z along the axis of Vzz. These counts move charge from anions to cations, so they compare only between sites with like neighbours, and to about 0.03 electron. A positive imbalance makes Vzz more positive, but uneven p orbitals, which aren't counted, often outweigh it.", "The gradient at Pt1 and Pt2 is what is left of large parts that cancel.", "At Si1 and Si2, a coarser mesh of k-points may change the gradient by up to a quarter, or by 0.04 × 10²¹ V/m² where it is small.", "We haven't compared a gradient at Pt1 and Pt2 with measurement, so the known error doesn't cover it."]}, "run_times": {"this_property": ["Our DFT code, r²SCAN single point with electric field gradients (10 atoms, 2,352 k-points): 3.9 min on 4 vCPUs (Intel Xeon).", "Our DFT code, r²SCAN single point with electric field gradients on a coarser k-mesh as a check (10 atoms, 1,152 k-points): 66 s on 4 vCPUs (Intel Xeon).", "Our DFT code, r²SCAN single point (10 atoms, 576 k-points): 20 s on 4 vCPUs (AMD EPYC).", "Together these used 21 vCPU-minutes."]}}